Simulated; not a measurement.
{"series": "Monolayers with CO on the site of an anion", "what_changes": "the host", "about": "These values are gathered from the members' own records, and the series may have further members that aren't given here. A pair of members is compared in the methods that have both. The methods disagree on it if two put it in opposite orders, each by more than any stated margin, and it's otherwise too close to tell if one is within that margin. Signs are counted likewise. A percentage is null where the mean size is within the margin. Agreement between methods doesn't show that they're right.", "quantities": [{"quantity": "the neutral defect's formation energy, with every element from its own phase, in eV", "methods_and_checks": ["Plane-wave DFT, of single defects or pairs in free-standing monolayers, in cells of 72 to 252 sites at Γ, with no spin–orbit coupling. Each charge's lowest shape and spin was searched for, and charged cells are corrected to a lone defect. HSE06, r²SCAN+rVV10 and rev-vdW-DF2 are relaxed on their own lattices. The screened hybrid, whose exact exchange follows the sheet's screening, is a single point on HSE06's structure. X_Y is X on a site of Y, v a vacancy, ad an adatom and i an interstitial. The levels missed their lab check, by about 15% of the gap against 12 that were measured on substrates, and ordered those no better than chance. HSE06's type of doping was right in 24 of 26 cases. No formation energy was checked against a measurement."], "members": [{"member": "CO_S in MoS₂", "HSE06": 1.44, "r²SCAN+rVV10": 1.15, "rev-vdW-DF2": 1.11}, {"member": "CO_Se in WSe₂", "HSE06": 1.23, "r²SCAN+rVV10": 0.87, "rev-vdW-DF2": 0.67}, {"member": "CO_Se in MoSe₂", "HSE06": 1.19, "r²SCAN+rVV10": 0.84, "rev-vdW-DF2": 0.74}, {"member": "CO_Te in MoTe₂", "HSE06": 0.58, "r²SCAN+rVV10": 0.19, "rev-vdW-DF2": 0.01}, {"member": "CO_N in h-BN", "note": "The defect bends or strains the whole cell, so its energies depend on the cell's size, and a substrate would change them.", "HSE06": 3.15, "r²SCAN+rVV10": 3.14, "rev-vdW-DF2": 3.03}, {"member": "CO_Se in InSe", "note": "At the charge 0 the same atoms were 0.3 eV lower as another defect, in HSE06, which isn't counted.", "HSE06": 2.05, "r²SCAN+rVV10": 1.87, "rev-vdW-DF2": 1.51}, {"member": "CO_S in HfS₂", "note": "At the charge 0 the same atoms were 0.1 eV lower as another defect, in HSE06, which isn't counted.", "HSE06": 1.75, "r²SCAN+rVV10": 1.54, "rev-vdW-DF2": 1.25}, {"member": "CO_S in ZrS₂", "HSE06": 1.83, "r²SCAN+rVV10": 1.64, "rev-vdW-DF2": 1.33}, {"member": "CO_Se in HfSe₂", "note": "The defect overlaps its images, so this value depends on the cell's size. In r²SCAN+rVV10 it moves by +0.14 eV from Γ to the zone's boundary.", "HSE06": 1.02, "r²SCAN+rVV10": 0.71, "rev-vdW-DF2": 0.31}, {"member": "CO_Se in ZrSe₂", "HSE06": 0.79, "r²SCAN+rVV10": 0.55, "rev-vdW-DF2": 0.17}, {"member": "CO_Se in PtSe₂", "note": "The defect overlaps its images, so this value depends on the cell's size. In r²SCAN+rVV10 it moves by +0.15 eV from Γ to the zone's boundary.", "HSE06": 0.73, "r²SCAN+rVV10": 0.37, "rev-vdW-DF2": 0.24}, {"member": "CO_S in PtS₂", "HSE06": 0.75, "r²SCAN+rVV10": 0.48, "rev-vdW-DF2": 0.39}, {"member": "CO_S in SnS₂", "HSE06": 1.0, "r²SCAN+rVV10": 0.87, "rev-vdW-DF2": 0.45}, {"member": "CO_Se in SnSe₂", "HSE06": 0.59, "r²SCAN+rVV10": 0.4, "rev-vdW-DF2": -0.05}, {"member": "CO_Se in PdSe₂", "HSE06": 0.48, "r²SCAN+rVV10": 0.14, "rev-vdW-DF2": 0.05}, {"member": "CO_Se in GaSe", "HSE06": 1.7, "r²SCAN+rVV10": 1.48, "rev-vdW-DF2": 1.22}, {"member": "CO_S in GaS", "HSE06": 1.98, "r²SCAN+rVV10": 1.84, "rev-vdW-DF2": 1.61}], "agreement": {"margin": 0.1, "all methods": {"on_each_member's_sign": {"agree": 14, "disagree": 0, "too_close_to_tell": 3}, "on_each_pair's_order": {"agree": 118, "disagree": 0, "too_close_to_tell": 18}}, "r²SCAN+rVV10 against HSE06": {"on_each_member's_sign": {"agree": 17, "disagree": 0}, "on_each_pair's_order": {"agree": 122, "disagree": 0, "too_close_to_tell": 14}, "mean_difference": -0.246, "mean_absolute_difference_as_percent_of_the_mean_size": 18.8, "mean_absolute_difference_in_changes_between_members_as_percent_of_their_mean_size": 15.0}, "rev-vdW-DF2 against HSE06": {"on_each_member's_sign": {"agree": 14, "disagree": 0, "too_close_to_tell": 3}, "on_each_pair's_order": {"agree": 122, "disagree": 0, "too_close_to_tell": 14}, "mean_difference": -0.484, "mean_absolute_difference_as_percent_of_the_mean_size": 36.9, "mean_absolute_difference_in_changes_between_members_as_percent_of_their_mean_size": 19.5}}}, {"quantity": "the (+1/0) level, in eV above the middle of each method's own gap"}, {"quantity": "the (0/-1) level, in eV above the middle of each method's own gap"}]}